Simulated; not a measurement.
{"formula": "TaSi2", "space_group": "P6_422", "property": "relaxed structure and ground state", "method": {"name": "BLYP", "program": "dft", "in_general": "The crystal is relaxed with density functional theory in a plane-wave PAW code, using BLYP, a GGA functional, with spin. DFT starts from a learned potential's guess (PET-MAD or PET-OMat) where that lies near the starting structure, and from the starting structure too where the guess goes far. A few collinear magnetic orders are tried wherever a moment survives, and the relaxation keeps the starting symmetry unless such an order lowers it. All this is at 0 K, for perfectly ordered crystals, without zero-point energy, spin–orbit coupling, a Hubbard U or long-range dispersion forces."}, "structure": {"cell": {"a": 4.897, "c": 6.652}, "sites": [["Ta", "3c", 0.5, 0, 0], ["Si", "6i", 0.1589, 0.3178, 0]], "relaxed_in": "BLYP", "starting_structure": "a measured one from the Crystallography Open Database", "before_relaxation": {"space_group": "P6_422", "cell": {"a": 4.784, "c": 6.57}, "sites": [["Ta", "3c", 0.5, 0, 0], ["Si", "6i", 0.159, 0.318, 0]]}}, "values": {"volume_Å3_per_atom": 15.35, "density_g_per_cm3": 8.55, "formation_energy_eV_per_atom": -0.136, "band_gap_eV": 0.0, "magnetic_order": "none"}, "measured": ["Measured at an unlisted temperature: a = 4.784 Å and c = 6.570 Å (Materials Research Society Symposia Proceedings 646 N4.3.1, 2001; COD 1532207). The relaxed volume is 6.1% larger. In the measured cell, the relaxed fractional coordinates put every atom within 0.01 Å of its measured place."], "notes_on_the_results": {"notes": ["Relaxed TaSi₂: space group P6_422, 9 atoms in the primitive cell, 15.35 Å³ per atom, 8.55 g/cm³", "Neighbours: Ta has 10 Si (4 at 2.65, 4 at 2.80 and 2 at 2.89 Å) and 4 Ta at 3.30 Å. Si has 5 Si (2 at 2.59, 1 at 2.70 and 2 at 2.90 Å) and 5 Ta (2 at 2.65, 2 at 2.80 and 1 at 2.89 Å).", "Formation energy: −0.136 eV per atom, from bcc Ta (space group Im-3m) and Si (space group Fd-3m).", "Magnetism: no moments. No lower state came from starting with parallel spins.", "Band gap (BLYP): none, so it is a metal. The density of states at the Fermi level, averaged over about 0.1 eV, is 0.40 per eV per atom."]}, "run_times": {"this_calculation": ["BLYP single point, 5 runs (9 atoms): from 4 s (294 k-points, light settings) to 8 s (800 k-points) on 4 vCPUs (AMD EPYC), summing to 30 s.", "BLYP relaxation, 2 runs (9 atoms): 10 s (384 k-points, 7 steps) and 12 s (800 k-points, 5 steps) on 4 vCPUs (AMD EPYC).", "BLYP single point with band energies (9 atoms, 384 k-points, bands at 152 k-points): 10 s on 4 vCPUs (AMD EPYC).", "Together these used 4.1 vCPU-minutes."]}}